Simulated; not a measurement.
{"series": "Permittivity and gap: anatase TiO₂ with 2 M for Ti and 4 Ta for Ti in 12 formula units, in the lowest arrangement found, stress-free", "what_changes": "M", "about": "These values are gathered from the members' own records, and the series may have further members that aren't given here. A pair of members is compared in the methods that have both. The methods disagree on it if two put it in opposite orders, each by more than any stated margin, and it's otherwise too close to tell if one is within that margin. Signs are counted likewise. A percentage is null where the mean size is within the margin. Agreement between methods doesn't show that they're right.", "quantities": [{"quantity": "1000 over the mean static permittivity", "methods_and_checks": ["DFT in VASP at 0 K, in small ordered cells, from structures that the learned potential PET-MAD proposed. Each functional has its own relaxations. A ferroelectric cell's permittivity is that of one frozen domain. So a dopant or strain that makes it more polar can lower it here, and yet raise it at room temperature, by bringing the Curie point nearer. No such permittivity has a check against measurements. Of the checks against measurements that bear on such cells, r²SCAN+rVV10 passed 1 and missed 3, as the members' records say. It missed the check of changes with doping and alloying. A doped cell is one arrangement in one shape of cell, either of which can decide the sign of a change."], "members": [{"member": "Mg", "note": "As the cell repeats, its added Ta and Mg atoms form endless sheets of sites under 4 Å apart.", "r²SCAN+rVV10": 29.7, "PBEsol": 27.1, "LDA": 31.8}, {"member": "Zn", "note": "As the cell repeats, its added Zn and Ta atoms form endless sheets of sites under 4 Å apart.", "r²SCAN+rVV10": 29.7, "PBEsol": 28.2, "LDA": 32.4}], "agreement": {"margin": 0.4, "all methods": {"on_each_member's_sign": {"agree": 2, "disagree": 0}, "on_each_pair's_order": {"agree": 0, "disagree": 0, "too_close_to_tell": 1}}, "PBEsol against r²SCAN+rVV10": {"on_each_member's_sign": {"agree": 2, "disagree": 0}, "on_each_pair's_order": {"agree": 0, "disagree": 0, "too_close_to_tell": 1}, "mean_difference": -2.05, "mean_absolute_difference_as_percent_of_the_mean_size": 6.9, "mean_absolute_difference_in_changes_between_members_as_percent_of_their_mean_size": null}, "LDA against r²SCAN+rVV10": {"on_each_member's_sign": {"agree": 2, "disagree": 0}, "on_each_pair's_order": {"agree": 0, "disagree": 0, "too_close_to_tell": 1}, "mean_difference": 2.4, "mean_absolute_difference_as_percent_of_the_mean_size": 8.1, "mean_absolute_difference_in_changes_between_members_as_percent_of_their_mean_size": null}}}, {"quantity": "the permittivity between fields of ±1 MV/cm along the most polarisable axis", "methods_and_checks": ["DFT in VASP at 0 K, in small ordered cells, from structures that the learned potential PET-MAD proposed. Each functional has its own relaxations. Of the checks against measurements that bear on such cells, r²SCAN+rVV10 passed none and missed 1, as the members' records say. A doped cell is one arrangement in one shape of cell, either of which can decide the sign of a change."], "members": [{"member": "Mg", "note": "As the cell repeats, its added Ta and Mg atoms form endless sheets of sites under 4 Å apart.", "r²SCAN+rVV10": 43.9, "PBEsol": 48.7, "LDA": 40.1}, {"member": "Zn", "note": "As the cell repeats, its added Zn and Ta atoms form endless sheets of sites under 4 Å apart.", "r²SCAN+rVV10": 42.0, "PBEsol": 44.4, "LDA": 37.0}], "agreement": {"margin": 1.2, "all methods": {"on_each_member's_sign": {"agree": 2, "disagree": 0}, "on_each_pair's_order": {"agree": 1, "disagree": 0}}, "PBEsol against r²SCAN+rVV10": {"on_each_member's_sign": {"agree": 2, "disagree": 0}, "on_each_pair's_order": {"agree": 1, "disagree": 0}, "mean_difference": 3.6, "mean_absolute_difference_as_percent_of_the_mean_size": 8.4, "mean_absolute_difference_in_changes_between_members_as_percent_of_their_mean_size": 126.3}, "LDA against r²SCAN+rVV10": {"on_each_member's_sign": {"agree": 2, "disagree": 0}, "on_each_pair's_order": {"agree": 1, "disagree": 0}, "mean_difference": -4.4, "mean_absolute_difference_as_percent_of_the_mean_size": 10.2, "mean_absolute_difference_in_changes_between_members_as_percent_of_their_mean_size": 63.2}}}, {"quantity": "the gap, in eV", "methods_and_checks": ["DFT in VASP at 0 K, in small ordered cells, from structures that the learned potential PET-MAD proposed. Each functional has its own relaxations, but for the hybrids and any G₀W₀, which are on the r²SCAN+rVV10 structures. Of the checks against measurements that bear on such cells, HSE06 passed 1 and missed none, as the members' records say. A doped cell is one arrangement in one shape of cell, either of which can decide the sign of a change."], "members": [{"member": "Mg", "note": "As the cell repeats, its added Ta and Mg atoms form endless sheets of sites under 4 Å apart.", "r²SCAN+rVV10": 3.05, "PBEsol": 2.65, "LDA": 2.65, "HSE06": 4.2, "dielectric-dependent hybrid": 4.32}, {"member": "Zn", "note": "As the cell repeats, its added Zn and Ta atoms form endless sheets of sites under 4 Å apart.", "r²SCAN+rVV10": 2.97, "PBEsol": 2.57, "LDA": 2.51, "HSE06": 4.24, "dielectric-dependent hybrid": 4.25}], "agreement": {"margin": 0.02, "all methods": {"on_each_member's_sign": {"agree": 2, "disagree": 0}, "on_each_pair's_order": {"agree": 0, "disagree": 1}}, "PBEsol against r²SCAN+rVV10": {"on_each_member's_sign": {"agree": 2, "disagree": 0}, "on_each_pair's_order": {"agree": 1, "disagree": 0}, "mean_difference": -0.4, "mean_absolute_difference_as_percent_of_the_mean_size": 13.3, "mean_absolute_difference_in_changes_between_members_as_percent_of_their_mean_size": 0.0}, "LDA against r²SCAN+rVV10": {"on_each_member's_sign": {"agree": 2, "disagree": 0}, "on_each_pair's_order": {"agree": 1, "disagree": 0}, "mean_difference": -0.43, "mean_absolute_difference_as_percent_of_the_mean_size": 14.3, "mean_absolute_difference_in_changes_between_members_as_percent_of_their_mean_size": 75.0}, "HSE06 against r²SCAN+rVV10": {"on_each_member's_sign": {"agree": 2, "disagree": 0}, "on_each_pair's_order": {"agree": 0, "disagree": 1}, "mean_difference": 1.21, "mean_absolute_difference_as_percent_of_the_mean_size": 40.2, "mean_absolute_difference_in_changes_between_members_as_percent_of_their_mean_size": 150.0}, "dielectric-dependent hybrid against r²SCAN+rVV10": {"on_each_member's_sign": {"agree": 2, "disagree": 0}, "on_each_pair's_order": {"agree": 1, "disagree": 0}, "mean_difference": 1.28, "mean_absolute_difference_as_percent_of_the_mean_size": 42.4, "mean_absolute_difference_in_changes_between_members_as_percent_of_their_mean_size": 12.5}}}]}